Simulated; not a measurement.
{"formula": "Sc2Co", "space_group": "I4/mcm", "property": "electron–phonon coupling and superconductivity", "method": {"name": "An attempt at harmonic phonons and their coupling to the electrons by linear response in r²SCAN, without spin–orbit coupling", "program": "dft", "known_error": "In our tests, several metals that have been made had an imaginary phonon in PBEsol, and of the 48 that didn't, three had one in r²SCAN."}, "notes": ["The run wasn't on the structure given, but on the one to which it relaxes again in r²SCAN without moments.", "The remaining notes are on the crystal's structure and ground state.", "r²SCAN puts the magnetic metals Cr, Fe and Co too low in energy beside many of their compounds, so one that has been made can seem unstable, most of all where that element is among its competing phases.", "r²SCAN can give a metal moments that are too large, or that the real one lacks, and can choose the wrong order."], "caution": "The crystal's structure or ground state is in some doubt; see the notes after the results.", "values": {"electron_phonon_coupling_lambda": null, "superconducting_temperature_K": null}, "structure": {"cell": {"a": 6.325, "c": 5.623}, "sites": [["Sc", "8h", 0.1797, 0.6797, 0], ["Co", "4a", 0, 0, 0.25]], "relaxed_in": "r²SCAN", "starting_structure": "a measured one from the Crystallography Open Database"}, "ground_state": {"method": "r²SCAN", "program": "dft", "energy_above_hull_meV_per_atom": 63, "magnetic_order": "antiferromagnetic"}, "notes_on_the_results": {"notes": ["No value is given. The ground state has moments, which a run in PBEsol didn't keep, and this calculation is of the crystal without them.", "In r²SCAN it has an imaginary harmonic phonon, of 1.2i meV at q = (0, 0, 0.4) in the reciprocal axes of the cell that is given, which is small enough to be an error of the meshes or the functional. Over the two modes of that frequency, Sc has 81% of the atoms' mean square displacement and Co 19%. That displacement is 95% in the plane of a and b. Of the mean square motion between Sc and its nearest neighbours (Co), 31% is along the bonds and the rest across them. There were 4 runs, in which the phonons' mesh, the k-points and the Fermi surface's mesh stood for supercells of the following widths. At 11, 34 and 90 Å, some phonons came out imaginary between the calculated wavevectors. At 16, 32 and 95 Å, the same happened. At 19, 38 and 113 Å, a calculated phonon was imaginary, at 1.2i meV. At 19, 56 and 113 Å, the same happened.", "The remaining notes are on the crystal's structure and ground state.", "Learned potentials relaxed some other structures of this formula and put them higher, and DFT didn't calculate them, so one may still be lower."]}, "run_times": {"this_property": ["r²SCAN single point, 2 runs (6 atoms): 6 s (72 k-points) and 18 s (768 k-points) on 4 vCPUs (Intel Xeon).", "r²SCAN relaxation (6 atoms, 7×7×7 k-mesh, 5 steps): 8 s on 4 vCPUs (AMD EPYC 9R45).", "r²SCAN DFPT electron–phonon coupling with its ground state, Boltzmann resistivity and Eliashberg equations, completed despite an imaginary phonon, 4 runs (6 atoms): from 3.4 min (6×6×6 k-mesh, 3×3×3 q-mesh, 18×18×18 fine k- and q-mesh) to 12 h (1,215 k-points, 45-point q-mesh, 9,720-point fine k- and q-mesh) on 60 vCPUs (Intel Xeon), summing to 21 h.", "Together these used 1269 vCPU-hours."]}}